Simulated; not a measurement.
{"formula": "SrFeGe2", "space_group": "P2_1/m", "property": "altermagnetism and spin splitting", "method": {"name": "r²SCAN", "program": "dft", "known_error": "Its classing of a given order agreed with a second analysis for all 137 antiferromagnets in our tests, so it is as sure as the calculated order and structure."}, "notes": ["These values belong to the calculated collinear order, which may well not be the real one, and another order would have others.", "The remaining notes are on the crystal's structure and ground state.", "r²SCAN puts the magnetic metals Cr, Fe and Co too low in energy beside many of their compounds, so one that has been made can seem unstable, most of all where that element is among its competing phases.", "r²SCAN can give a metal moments that are too large, or that the real one lacks, and can choose the wrong order."], "structure": {"cell": {"a": 4.566, "b": 4.205, "c": 9.01, "beta": 103.82}, "sites": [["Sr", "2e", 0.0989, 0.25, 0.2053], ["Fe", "2e", 0.3373, 0.25, 0.634], ["Ge", "2e", 0.46, 0.25, 0.9131], ["Ge", "2e", 0.7763, 0.25, 0.506]], "relaxed_in": "r²SCAN", "starting_structure": "a guess, made by putting other elements into another crystal's structure, and relaxing or resizing it with learned potentials"}, "values": {"is_altermagnet": false, "largest_spin_moment_within_a_sphere_μB": 2.65}, "ground_state": {"method": "r²SCAN", "program": "dft", "energy_above_hull_meV_per_atom": 121, "magnetic_order": "antiferromagnetic"}, "notes_on_the_results": {"notes": ["In the calculated order, spins are parallel out to 3.76 Å, and opposed in all of the Fe–Fe pairs at 4.02 Å and in none at 4.20 Å. The real crystal's pattern can be another.", "It isn't an altermagnet, since a translation takes one spin's atoms to the other's, which makes the two spins' bands the same at every k-point. None of the orders that were searched is one.", "The remaining notes are on the crystal's structure and ground state.", "The crystal's relaxation began in space group Cmcm with 8 atoms in the primitive cell, and didn't keep that symmetry."]}}